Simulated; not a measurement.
{"material": "amorphous Zr₅₁Si₃₅Hf₁₄ oxide", "nominal_atomic_percent": {"Hf": 4.67, "O": 66.67, "Si": 11.67, "Zr": 17.0}, "how_its_cells_were_made": "The learned potential PET-MAD-S 1.6 cooled 6 melts of about 100 atoms (starting temperature 3700 to 4300 K) at 81 to 94 K/ps, with its pressure corrected to DFT's, to 45% of their starting temperature, and then to 300 K in a few ps. VASP, in r²SCAN+rVV10 without spin, then relaxed each glass's atoms and volume at 0 K. Springs kept the hot anions from pairing. So fast a quench leaves more disorder than a real glass has, and the composition may really crystallise or unmix.", "cell": "Number 1 of 6. One cell's values scatter about the glass's.", "atoms_in_the_cell": {"Hf": 5, "O": 68, "Si": 12, "Zr": 17}, "structure": {"method": "A learned potential's quench, last relaxed in r²SCAN+rVV10 by our DFT code.", "cubic_cell_side_angstrom": 10.829, "positions_angstrom": {"Hf": [[7.8, 4.38, 2.58], [10.53, 0.31, 3.27], [4.77, 4.69, 3.43], [2.52, 6.82, 9.72], [2.44, 5.51, 5.9]], "O": [[3.78, 0.44, 1.44], [0.72, 7.49, 2.85], [6.59, 7.14, 7.63], [9.03, 8.96, 3.68], [7.4, 4.13, 9.06], [4.36, 0.74, 9.61], [10.24, 9.9, 1.62], [2.23, 8.38, 0.47], [3.68, 9.19, 2.98], [6.68, 2.72, 2.98], [2.33, 7.51, 5.16], [2.86, 3.82, 6.75], [1.55, 5.02, 10.16], [6.49, 10.33, 5.28], [7.13, 8.99, 8.92], [1.81, 10.0, 7.17], [4.93, 3.68, 9.99], [3.95, 3.41, 1.98], [4.96, 8.74, 0.41], [7.14, 2.39, 6.02], [4.35, 5.58, 5.3], [9.76, 6.91, 5.2], [9.19, 0.61, 7.27], [1.58, 0.03, 10.58], [0.4, 5.06, 1.61], [8.22, 4.84, 6.83], [2.37, 1.57, 5.75], [9.94, 7.47, 0.58], [8.73, 6.28, 2.57], [8.78, 1.46, 1.66], [6.69, 8.18, 2.45], [6.1, 5.05, 1.73], [4.68, 6.86, 3.02], [0.63, 7.3, 9.56], [8.56, 6.58, 9.05], [0.06, 2.19, 0.35], [6.74, 0.76, 8.2], [2.66, 5.3, 3.23], [4.4, 0.41, 4.04], [3.4, 8.53, 8.98], [10.19, 2.68, 6.22], [8.89, 3.94, 0.76], [6.65, 0.02, 2.78], [7.34, 7.5, 0.14], [6.42, 1.49, 0.5], [9.94, 4.47, 8.9], [4.82, 8.35, 5.73], [0.7, 4.64, 4.95], [4.57, 2.95, 4.8], [2.63, 6.58, 7.6], [10.75, 10.61, 5.31], [1.04, 1.73, 8.68], [8.75, 1.83, 9.76], [0.2, 2.19, 3.71], [4.76, 10.07, 7.51], [3.52, 6.06, 0.61], [1.7, 0.06, 3.1], [8.69, 9.22, 6.23], [7.12, 7.67, 5.12], [10.01, 9.85, 9.4], [5.83, 6.18, 9.74], [5.42, 4.69, 7.54], [9.34, 4.09, 3.94], [2.49, 2.56, 0.04], [6.67, 4.98, 4.27], [8.65, 0.73, 4.49], [7.84, 10.16, 0.55], [4.58, 1.84, 7.17]], "Si": [[9.29, 2.42, 0.36], [8.71, 8.08, 4.99], [10.53, 3.32, 4.75], [3.29, 10.81, 2.94], [9.17, 10.75, 5.77], [8.59, 5.12, 8.37], [7.34, 0.61, 1.47], [7.09, 7.35, 9.32], [5.1, 0.7, 8.15], [1.3, 1.62, 10.27], [3.61, 2.57, 6.09], [5.81, 4.63, 9.08]], "Zr": [[2.31, 4.47, 1.18], [5.62, 9.07, 3.85], [10.48, 5.66, 10.56], [6.45, 9.08, 6.85], [3.12, 8.58, 6.93], [10.48, 5.97, 3.51], [8.36, 2.57, 7.38], [8.57, 8.39, 1.71], [8.28, 10.65, 9.41], [4.57, 2.21, 0.46], [0.94, 0.9, 6.88], [6.27, 5.75, 6.06], [3.55, 9.83, 10.61], [2.64, 7.42, 3.17], [5.55, 6.95, 1.1], [6.24, 1.46, 4.41], [0.34, 9.06, 10.82]]}}, "density": {"method": "The volume that VASP's r²SCAN+rVV10 gave after the learned potential's quench.", "known_error": "It was 4% from the measured density (root mean square) in 45 oxide glasses and dense films.", "g_per_cm3": 5.06}, "thermal_conductivity": {"method": "Calculated by the harmonic theory of Allen and Feldman, in r²SCAN+rVV10 without spin, by our plane-wave PAW DFT code. That relaxed the cell's atoms again at its volume, to 0.003 eV/Å, and found its force constants by perturbation theory, at 500 eV and Γ. They were interpolated to 4×4×4 wavevectors, with the long-ranged forces of the Born charges. A mode's diffusivity sums its couplings to the others by the heat flux, and we gave that sum's delta function a Gaussian's standard deviation of 1.2 meV, which is four spacings of the lower half of the modes. The modes have Bose–Einstein statistics, and the structure is frozen at every temperature. Anharmonicity, the long free paths of sound waves, any electrons' heat and a film's interfaces are left out.", "known_error": "It usually reads low, and it failed its check on films. For about 55 bulk oxide glasses at room temperature, it gave a median 0.8 of the measured value, and 0.65 to 1.1 for eight in ten. About a quarter of those were measured as diffusivities, which we multiplied by our own heat capacities. For 19 oxide and nitride films the median was 0.8 too, but that range was 0.5 to 1.6, and it predicted the changes between one laboratory's films no better than assuming none. In–Zn and In–Ga–Zn oxides read 0.45 to 0.75, and no oxide of Hf or Zr could be checked. Other temperatures are nearly unchecked, and the cold values can be much lower still, as Si₃N₄'s was at 100 K.", "cautions": ["Some of these results are doubtful; see the notes after them."], "at_300_k_w_per_m_k": 0.813, "along_x_y_and_z_at_300_k_w_per_m_k": [0.803, 0.769, 0.868], "by_temperature_w_per_m_k": {"100 K": 0.412, "150 K": 0.564, "200 K": 0.675, "250 K": 0.755, "300 K": 0.813, "400 K": 0.89, "500 K": 0.934, "600 K": 0.962}, "notes_on_the_results": {"cautions": ["In this cell, some interpolated modes away from Γ are imaginary, and are left out."]}}, "dielectric_response": {"method": "Perturbation theory in r²SCAN+rVV10 by our DFT code, on a shifted 2×2×2 mesh, with the ions' part from the harmonic modes at Γ. One soft mode can dominate that part in a cell.", "known_error": "These weren't themselves checked against measurements. In 356 oxide cells both constants were a median 2% above those of a method in VASP, whose static constant erred by about 25% against measured oxides. That one was 1.6 to 1.8 times too high for five of nine films with much La or Zr, and only 0.4 to 0.6 of the four highest measured constants, those of Nb₂O₅, SrTa₂O₆, LaLuO₃ and a bismuth borate.", "electronic_dielectric_constant": 3.78, "static_dielectric_constant": 16.1, "mean_born_charges_e": {"Hf": 4.94, "O": -2.23, "Si": 3.56, "Zr": 4.96}}, "run_times": ["r²SCAN+rVV10 relaxation, perturbation theory with a field and Allen–Feldman sums in our DFT code (102 atoms): 698 s on 16 vCPUs (AMD EPYC)."]}